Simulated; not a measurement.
{"formula": "BaMnBr4", "space_group": "I4_1/amd", "property": "effective masses", "method": {"name": "r²SCAN+U+rVV10 without spin–orbit coupling or phonons, as the bare bands' conductivity masses, averaged over each edge's carriers at 300 K", "program": "The DFT code and BoltzTraP2 26.3.1"}, "notes": ["A carrier's mass is the harmonic mean over directions.", "The distance to the next band is the least at one k-point, among the states within 0.1 eV of the edge.", "Spin–orbit coupling splits a degenerate valence top, and can make the holes' density-of-states mass lighter.", "The moments are held in their order, which a real crystal may have lost at 300 K. Another order, even of nearly the same energy, can halve or double a heavy mass.", "These masses can depend strongly on the U, and with the same U two codes differed by a quarter in one of our tests. Real carriers in such a crystal may hop as small polarons, which are left out.", "The remaining notes are on the crystal's structure and ground state.", "In our tests on five chlorides and bromides, the gap in r²SCAN with a U was up to 1.5 eV too narrow.", "r²SCAN+U+rVV10 can choose the wrong magnetic order, or give one to a crystal that really has none."], "caution": "Some of these results are doubtful; see the notes after them.", "structure": {"origin_choice": 2, "cell": {"a": 10.17, "c": 8.871}, "sites": [["Ba", "4a", 0, 0.75, 0.125], ["Mn", "4b", 0, 0.25, 0.375], ["Br", "16h", 0, 0.0642, 0.1905]], "relaxed_in": "r²SCAN+U+rVV10 (U = 1.7 eV on Mn)", "starting_structure": "a calculated one from the Alexandria database"}, "values": {"electron_mass_mₑ": 1.6, "electron_masses_by_direction_mₑ": {"in the ab plane": 1.7, "along c": 1.4}, "electron_density_of_states_mass_mₑ": 1.1, "effective_density_of_conduction_states_at_300_K_per_cm3": 2.9e+19, "conduction_bottom_at": "Γ", "distance_to_the_next_conduction_band_of_its_spin_eV": 0.06, "hole_mass_mₑ": 4.0, "hole_masses_by_direction_mₑ": {"in the ab plane": 2.9, "along c": 18}, "hole_density_of_states_mass_mₑ": 10, "effective_density_of_valence_states_at_300_K_per_cm3": 8.5e+20, "valence_top_at": "Γ", "distance_to_the_next_valence_band_of_its_spin_eV": 0.0}, "ground_state": {"method": "r²SCAN+U+rVV10", "program": "dft", "energy_above_hull_meV_per_atom": 90, "magnetic_order": "antiferromagnetic"}, "notes_on_the_results": {"notes": ["Two bands of one spin meet at the valence top, to within 5 meV."], "on_the_method": {"known_error": "We have no test on magnets or on bands as narrow as its holes', whose masses depend strongly on the functional and the U, and whose real carriers often hop as small polarons."}}, "run_times": {"this_property": ["r²SCAN+U+rVV10 single point with band energies, 6 runs (12 atoms, 5×5×5 k-mesh, spin-polarised): from 12 s (bands at 18 k-points) to 1.8 min (bands at 111 k-points) on 16 vCPUs, summing to 5.9 min.", "BoltzTraP2, band interpolation and Boltzmann transport (12 atoms, 22 bands, 332 irreducible k-points): 13 s on 4 vCPUs (AMD EPYC).", "Together these used 95 vCPU-minutes."]}}